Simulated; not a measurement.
{"formula": "LaMn4Ge6", "space_group": "Cm", "property": "magnetic moments under pressure", "method": {"name": "r²SCAN, from cells of slightly less and more volume with the shape and atoms relaxed, at 0 K", "program": "dft", "known_error": "In our tests of r²SCAN on three strongly magnetic metals, the net moment's fall with pressure was within 12% of the measured one in two of them, but three times too small in YFe₂, and in 29 crystals whose d ln m/d ln V was 1 or more, another meta-GGA found no magnetic order in half, and typically differed by a factor of two in the rest."}, "notes": ["r²SCAN can give V, Cr or Mn moments that are too large, or that the real metal lacks, and may then make it far too soft. In one test, on ten metals in which a third or more of the atoms were of those elements and had at least 1 μB, three bulk moduli were 24 to 43% below the measured ones, and the rest within 18%.", "The remaining notes are on the crystal's structure and ground state.", "r²SCAN can give a metal moments that are too large, or that the real one lacks, and can choose the wrong order.", "r²SCAN's large moments on Mn made several metals' volumes over 5% too large in our tests."], "caution": "The crystal's structure or ground state is in some doubt; see the notes after the results.", "values": {"log_moment_slope_with_log_volume": 1.27, "hydrostatic_bulk_modulus_GPa": 60.2}, "structure": {"cell": {"a": 8.898, "b": 9.735, "c": 6.331, "beta": 132.83}, "sites": [["La", "2a", 0, 0, 0], ["Mn", "2a", 0.2483, 0, 0.6962], ["Mn", "2a", 0.5357, 0, 0.2946], ["Mn", "4b", 0.1154, 0.3372, 0.0473], ["Ge", "2a", 0.5015, 0, 0.646], ["Ge", "2a", 0.8894, 0, 0.3911], ["Ge", "4b", 0.2713, 0.226, 0.5194], ["Ge", "4b", 0.2813, 0.2027, 0.9438]], "relaxed_in": "r²SCAN", "starting_structure": "a calculated one from the Alexandria database"}, "ground_state": {"method": "r²SCAN", "program": "dft", "energy_above_hull_meV_per_atom": 189, "magnetic_order": "ferrimagnetic", "kind_of_order_is_decided_in_this_method": false}, "notes_on_the_results": {"notes": ["With 2% less and more volume (steps of 0.02 in ln V), and the shape and atoms relaxed, in the same magnetic order, the pressure changes by +1.28 and −1.13 GPa, which is a bulk modulus of 60.2 GPa. Each 1% of volume changes a by 0.17%, b by 0.50% and c by 0.12%, and the angles too.", "The integral of the spin density's size, which is 1.31 μB per atom, changes by −2.59% when squeezed and by +2.51% when stretched, so d ln m/d ln V is 1.27. The net moment changes by −0.035 and +0.025 μB per formula unit.", "The remaining notes are on the crystal's structure and ground state.", "The crystal's relaxation began in space group I-42m with 11 atoms in the primitive cell, and didn't keep that symmetry.", "The magnetic order is undecided, since the lowest states are too close to rank with confidence."]}, "run_times": {"this_property": ["r²SCAN relaxation in a fixed cell, 9 runs (11 atoms, 480 k-points, spin-polarised): from 2.1 min (4 steps) to 4.8 min (5 steps) on 16 vCPUs (Intel Xeon), summing to 31 min."]}}